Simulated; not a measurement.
{"formula": "C10H11N3O5", "space_group": "P-1", "property": "spin–orbit splittings at the band edges", "method": {"name": "r²SCAN with spin–orbit coupling", "program": "dft", "known_error": "In our tests on 11 semiconductors with no atom heavier than tellurium, r²SCAN's split-off energies were typically 5% under the measured ones (in Carrier and Wei, arXiv:cond-mat/0403409), while its gaps are usually too narrow, and its spin splittings have had only one test against measurement (Sakano et al., arXiv:1205.3005)."}, "notes": ["The bands, and so the gap, were made self-consistent with spin–orbit coupling, with no atom moved.", "The crystal has an inversion, which with time reversal keeps every level twofold, so no band's spins are split.", "Coordinates of k are in the reciprocal axes of the conventional cell.", "The remaining notes are on the crystal's structure and ground state.", "In a crystal of molecules, the gap in r²SCAN+rVV10 was typically 35 to 45% narrower than by G₀W₀ in our tests."], "structure": {"cell": {"a": 6.657, "b": 8.106, "c": 10.554, "alpha": 83.36, "beta": 77.17, "gamma": 70.43}, "sites": [["C", "2i", 0.0379, 0.3115, 0.2433], ["C", "2i", 0.1336, 0.1506, 0.1622], ["C", "2i", 0.1685, 0.1702, 0.0271], ["C", "2i", 0.1702, 0.4386, 0.2047], ["C", "2i", 0.1912, 0.9819, 0.2204], ["C", "2i", 0.1993, 0.5879, 0.7701], ["C", "2i", 0.1922, 0.6485, 0.5545], ["C", "2i", 0.2553, 0.0205, 0.9551], ["C", "2i", 0.2828, 0.8346, 0.1458], ["C", "2i", 0.3138, 0.8517, 0.0114], ["H", "2i", 0.0939, 0.5536, 0.2635], ["H", "2i", 0.1396, 0.2383, 0.429], ["H", "2i", 0.1314, 0.298, 0.9775], ["H", "2i", 0.1651, 0.9641, 0.3255], ["H", "2i", 0.181, 0.4792, 0.102], ["H", "2i", 0.3339, 0.374, 0.2238], ["H", "2i", 0.3319, 0.706, 0.1931], ["H", "2i", 0.3643, 0.188, 0.5856], ["H", "2i", 0.3809, 0.7386, 0.952], ["H", "2i", 0.4811, 0.4947, 0.6212], ["H", "2i", 0.5122, 0.1354, 0.4486], ["O", "2i", 0.2611, 0.1908, 0.7644], ["O", "2i", 0.2639, 0.5345, 0.8709], ["O", "2i", 0.2579, 0.6455, 0.4361], ["O", "2i", 0.3515, 0.9102, 0.7503], ["O", "2i", 0.3729, 0.2086, 0.4923], ["N", "2i", 0.0109, 0.2686, 0.3822], ["N", "2i", 0.2909, 0.0417, 0.8145], ["N", "2i", 0.3186, 0.5675, 0.6469]], "relaxed_in": "r²SCAN+rVV10", "starting_structure": "a measured one from the Crystallography Open Database"}, "values": {"r²SCAN_gap_without_the_coupling_eV": 2.37, "r²SCAN_gap_with_the_coupling_eV": 2.37, "valence_top_at": "near k = (0.08, 0.33, −0.21)", "conduction_bottom_at": "zone-boundary point k = (0, 0.5, 0)", "valence_spin_splitting_meV": 0, "valence_spin_splitting_coefficient_α_eV_Å": 0, "conduction_spin_splitting_meV": 0, "conduction_spin_splitting_coefficient_α_eV_Å": 0}, "ground_state": {"method": "r²SCAN+rVV10", "program": "dft", "energy_above_hull_meV_per_atom": 273, "magnetic_order": "none"}, "notes_on_the_results": {"notes": ["Without the coupling, neither edge is a threefold level that lies clear of the other bands, so no split-off energy is given.", "The remaining notes are on the crystal's structure and ground state.", "Its volume ends 8% smaller than in the measured structure from which it began. The calculation leaves out thermal and zero-point expansion."]}, "run_times": {"this_property": ["r²SCAN single point, 2 runs (58 atoms): 6 s (18 k-points) and 40 s (90 k-points) on 16 vCPUs.", "r²SCAN single point with band energies, 2 runs (58 atoms, 18 k-points): 32 s (bands at 88 k-points) and 34 s (bands at 54 k-points) on 16 vCPUs (Intel Xeon).", "r²SCAN+SOC single point with band energies (58 atoms, 18 k-points, with a search for the band edges over many further k-points): 15 s on 16 vCPUs (AMD EPYC).", "Together these used 34 vCPU-minutes."]}}